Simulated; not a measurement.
{"material": "Ge/Hg₀.₃₇₅Zn₀.₆₂₅S on GaAs(110)", "family": "junctions between semiconductors of different families", "design": {"substrate": "GaAs", "face": "110", "first": "Ge", "second": "Hg0.375Zn0.625S"}, "junction": "Ge/Hg₀.₃₇₅Zn₀.₆₂₅S on GaAs(110)", "substrate": "GaAs", "face": "110", "method": "VASP. Each layer is strained to the substrate's lattice and relaxed in r²SCAN+rVV10. Its band edges are HSE06's, plus the shift that spin–orbit coupling gives the valence edge in r²SCAN. A superlattice of the two, relaxed in r²SCAN, lines them up. An alloy's conduction edge is the centre of its lowest unfolded valley. Its valence edge comes from the centre of its cell's three top levels, split again by the standard three-band formula, with its parents' calculated splitting under this strain and the cell's own strength of spin–orbit coupling.", "check_against_measurements": {"summary": "Against 14 measured junctions between families, the barrier for holes missed by 0.38 eV on average and by up to 0.75. Ten have germanium or its tin alloy as one side, six of them from one laboratory, and all ten steps came out too large in size. Only two join a III–V to a II–VI, and both came out about 0.2 eV too small. The other two, with silicon and copper chloride, came out 0.6 eV too small, and silicon-rich layers were left out of these rules after that was seen. Ten were measured on (001), where the offset depends on the interface's make-up, and all were calculated on (110). Barriers for electrons missed by 0.34 on average, their changes were no better than predicting none, and the gaps weren't scored.", "properties": {"barrier for holes": {"bar": "missed, with values 0.38 eV off on average against a bar of 0.34, though its error in a change is 0.17 where predicting no change has 0.49", "least_change_taken_as_resolved": "0.65 eV"}}, "failed": {"barrier for electrons": "an error in a change of 0.34 eV, against a bar of 0.17 and 0.33 for predicting no change"}}, "limits": "The atoms are at rest and the interfaces abrupt. Each layer is taken as coherent and uniform, whether or not it could be grown so. This method's gaps are mostly too small, by up to about 0.3 eV in cubic III–V compounds, 0.5 in cubic II–VI ones and 0.9 in ZnO, so it can close a narrow gap that is really open. Real interfaces between families mix and dope each other, which is left out. Against the centre of the top levels in cells of 256 atoms, in r²SCAN without spin–orbit coupling, an alloy's valence edge was mostly within 0.04 eV, but up to 0.12 too low in alloys of very unlike anions, whose highest, partly localised level lay up to 0.18 above it. The small cell also mixes the valleys, so the conduction edge can lie 0.3 eV above the cell's lowest level, and is then uncertain by about 0.1.", "definition": "A barrier is the step in energy that a carrier meets in passing from the first layer into the second, as the mean of the superlattice's two interfaces. For electrons it is the second layer's conduction edge less the first's, and for holes the first layer's valence edge less the second's.", "barriers_eV": {"HSE06": {"electrons": -0.436, "holes": 1.434}, "HSE06 with spin–orbit coupling": {"electrons": -0.436, "holes": 1.522}}, "alignment_as_calculated": "of type II, with electrons in the second layer and holes in the first, whose edges lie 0.28 eV apart (within the method's error of touching), though its smaller barrier is near enough to zero for the method's error to change the type", "first_layer": {"material": "Ge", "cell": "four atoms", "unstrained_a_by_Vegards_law_A": 5.65, "mean_strain_in_plane_percent": 0.02, "strain_along_growth_axis_percent": 0.04, "mean_tensile_stress_in_plane_GPa": -0.0, "mean_bond_lengths_A": {"Ge–Ge": 2.447}, "band_gap_eV": {"HSE06": 0.806, "HSE06 with spin–orbit coupling": 0.711}, "HSE06_valleys_above_conduction_edge_eV": {"L": [0.0, 0.0, -0.0, -0.0], "Γ": [0.08], "Δ": [0.24, 0.24, 0.24], "X": [0.44, 0.44, 0.44]}, "r2SCAN_splitting_of_top_two_valence_bands_eV": 0.002, "structure_before_relaxing": {"cell_A": [[3.996, 0.0, 0.0], [0.0, 5.651, 0.0], [0.0, 0.0, 3.995]], "symbols": ["Ge", "Ge", "Ge", "Ge"], "positions_A": [[0.0, 0.0, 0.999], [0.0, 1.413, 2.996], [1.998, 2.826, 2.996], [1.998, 4.238, 0.999]]}, "structure_after_relaxing": {"cell_A": [[3.996, 0.0, 0.0], [0.0, 5.651, 0.0], [0.0, 0.0, 3.997]], "symbols": ["Ge", "Ge", "Ge", "Ge"], "positions_A": [[0.0, 0.0, 0.999], [-0.0, 1.413, 2.998], [1.998, 2.826, 2.998], [1.998, 4.238, 0.999]]}}, "second_layer": {"material": "Hg0.375Zn0.625S", "cell": "one special quasirandom structure of 32 atoms", "unstrained_a_by_Vegards_law_A": 5.573, "mean_strain_in_plane_percent": 1.4, "strain_along_growth_axis_percent": -1.69, "mean_tensile_stress_in_plane_GPa": 1.7, "mean_bond_lengths_A": {"Hg–S": 2.551, "Zn–S": 2.354}, "band_gap_eV": {"HSE06": 1.805, "HSE06 with spin–orbit coupling": 1.797}, "HSE06_valleys_above_conduction_edge_eV": {"Γ": [0.0], "L": [1.43, 1.43, 1.66, 1.63], "X": [2.26, 2.26, 2.2], "Δ": [2.34, 2.34, 2.29]}, "splitting_of_top_two_valence_bands_from_its_parents_under_this_strain_eV": 0.094, "small_cells_own_highest_level_above_the_valence_edge_eV": 0.083, "structure_before_relaxing": {"cell_A": [[7.992, 0.0, 0.0], [0.0, 11.302, 0.0], [0.0, 0.0, 7.816]], "symbols": ["Hg", "S", "Hg", "S", "Zn", "S", "Hg", "S", "Hg", "S", "Zn", "S", "Hg", "S", "Zn", "S", "Zn", "S", "Zn", "S", "Zn", "S", "Zn", "S", "Hg", "S", "Zn", "S", "Zn", "S", "Zn", "S"], "positions_A": [[0.0, 0.0, 0.977], [0.0, 1.413, 2.931], [1.998, 2.826, 2.931], [1.998, 4.238, 0.977], [0.0, 0.0, 4.885], [0.0, 1.413, 6.839], [1.998, 2.826, 6.839], [1.998, 4.238, 4.885], [0.0, 5.651, 0.977], [0.0, 7.064, 2.931], [1.998, 8.476, 2.931], [1.998, 9.889, 0.977], [0.0, 5.651, 4.885], [0.0, 7.064, 6.839], [1.998, 8.476, 6.839], [1.998, 9.889, 4.885], [3.996, 0.0, 0.977], [3.996, 1.413, 2.931], [5.994, 2.826, 2.931], [5.994, 4.238, 0.977], [3.996, 0.0, 4.885], [3.996, 1.413, 6.839], [5.994, 2.826, 6.839], [5.994, 4.238, 4.885], [3.996, 5.651, 0.977], [3.996, 7.064, 2.931], [5.994, 8.476, 2.931], [5.994, 9.889, 0.977], [3.996, 5.651, 4.885], [3.996, 7.064, 6.839], [5.994, 8.476, 6.839], [5.994, 9.889, 4.885]]}, "structure_after_relaxing": {"cell_A": [[7.992, 0.0, 0.0], [0.0, 11.302, 0.0], [0.0, 0.0, 7.748]], "symbols": ["Hg", "S", "Hg", "S", "Zn", "S", "Hg", "S", "Hg", "S", "Zn", "S", "Hg", "S", "Zn", "S", "Zn", "S", "Zn", "S", "Zn", "S", "Zn", "S", "Hg", "S", "Zn", "S", "Zn", "S", "Zn", "S"], "positions_A": [[-0.013, -0.116, 0.968], [-0.125, 1.391, 3.034], [2.06, 2.683, 2.956], [1.989, 4.257, 0.969], [-0.035, -0.074, 4.843], [-0.125, 1.391, 6.651], [2.06, 2.683, 6.73], [2.121, 4.413, 4.843], [-0.088, 5.703, 0.968], [-0.003, 7.357, 2.916], [2.035, 8.545, 2.95], [2.148, 9.828, 0.969], [-0.097, 5.646, 4.843], [-0.003, 7.357, 6.769], [2.035, 8.545, 6.736], [1.999, 9.975, 4.843], [4.041, -0.084, 0.969], [4.138, 1.237, 2.91], [5.956, 2.746, 2.94], [5.971, 4.021, 0.969], [4.033, -0.097, 4.843], [4.138, 1.237, 6.776], [5.956, 2.746, 6.746], [5.822, 4.164, 4.843], [4.04, 5.744, 0.968], [4.016, 7.223, 3.042], [5.969, 8.537, 2.949], [5.859, 9.769, 0.969], [4.024, 5.726, 4.843], [4.016, 7.223, 6.643], [5.969, 8.537, 6.737], [6.0, 9.912, 4.843]]}}, "superlattice_before_relaxing": {"cell_A": [[7.992, 0.0, 0.0], [0.0, 11.302, 0.0], [0.0, 0.0, 31.484]], "symbols": ["Ge", "Ge", "Ge", "Ge", "Ge", "Ge", "Ge", "Ge", "Ge", "Ge", "Ge", "Ge", "Ge", "Ge", "Ge", "Ge", "Ge", "Ge", "Ge", "Ge", "Ge", "Ge", "Ge", "Ge", "Ge", "Ge", "Ge", "Ge", "Ge", "Ge", "Ge", "Ge", "Ge", "Ge", "Ge", "Ge", "Ge", "Ge", "Ge", "Ge", "Ge", "Ge", "Ge", "Ge", "Ge", "Ge", "Ge", "Ge", "Ge", "Ge", "Ge", "Ge", "Ge", "Ge", "Ge", "Ge", "Ge", "Ge", "Ge", "Ge", "Ge", "Ge", "Ge", "Ge", "Hg", "S", "Hg", "S", "Zn", "S", "Hg", "S", "Hg", "S", "Zn", "S", "Hg", "S", "Zn", "S", "Zn", "S", "Zn", "S", "Zn", "S", "Zn", "S", "Hg", "S", "Zn", "S", "Zn", "S", "Zn", "S", "Hg", "S", "Hg", "S", "Zn", "S", "Hg", "S", "Hg", "S", "Zn", "S", "Hg", "S", "Zn", "S", "Zn", "S", "Zn", "S", "Zn", "S", "Zn", "S", "Hg", "S", "Zn", "S", "Zn", "S", "Zn", "S"], "positions_A": [[0.0, 0.0, 0.999], [0.0, 1.413, 2.998], [1.998, 2.826, 2.998], [1.998, 4.238, 0.999], [0.0, 0.0, 4.996], [0.0, 1.413, 6.994], [1.998, 2.826, 6.994], [1.998, 4.238, 4.996], [0.0, 0.0, 8.993], [0.0, 1.413, 10.991], [1.998, 2.826, 10.991], [1.998, 4.238, 8.993], [0.0, 0.0, 12.99], [0.0, 1.413, 14.988], [1.998, 2.826, 14.988], [1.998, 4.238, 12.99], [0.0, 5.651, 0.999], [0.0, 7.064, 2.998], [1.998, 8.477, 2.998], [1.998, 9.889, 0.999], [0.0, 5.651, 4.996], [0.0, 7.064, 6.994], [1.998, 8.477, 6.994], [1.998, 9.889, 4.996], [0.0, 5.651, 8.993], [0.0, 7.064, 10.991], [1.998, 8.477, 10.991], [1.998, 9.889, 8.993], [0.0, 5.651, 12.99], [0.0, 7.064, 14.988], [1.998, 8.477, 14.988], [1.998, 9.889, 12.99], [3.996, 0.0, 0.999], [3.996, 1.413, 2.998], [5.994, 2.826, 2.998], [5.994, 4.238, 0.999], [3.996, 0.0, 4.996], [3.996, 1.413, 6.994], [5.994, 2.826, 6.994], [5.994, 4.238, 4.996], [3.996, 0.0, 8.993], [3.996, 1.413, 10.991], [5.994, 2.826, 10.991], [5.994, 4.238, 8.993], [3.996, 0.0, 12.99], [3.996, 1.413, 14.988], [5.994, 2.826, 14.988], [5.994, 4.238, 12.99], [3.996, 5.651, 0.999], [3.996, 7.064, 2.998], [5.994, 8.477, 2.998], [5.994, 9.889, 0.999], [3.996, 5.651, 4.996], [3.996, 7.064, 6.994], [5.994, 8.477, 6.994], [5.994, 9.889, 4.996], [3.996, 5.651, 8.993], [3.996, 7.064, 10.991], [5.994, 8.477, 10.991], [5.994, 9.889, 8.993], [3.996, 5.651, 12.99], [3.996, 7.064, 14.988], [5.994, 8.477, 14.988], [5.994, 9.889, 12.99], [7.978, 11.186, 16.956], [7.866, 1.391, 19.022], [2.06, 2.683, 18.943], [1.989, 4.257, 16.956], [7.957, 11.228, 20.83], [7.866, 1.391, 22.638], [2.06, 2.683, 22.717], [2.121, 4.413, 20.83], [7.903, 5.703, 16.956], [7.989, 7.357, 18.904], [2.035, 8.545, 18.937], [2.148, 9.828, 16.956], [7.894, 5.646, 20.83], [7.989, 7.357, 22.756], [2.035, 8.545, 22.723], [1.999, 9.975, 20.83], [4.041, 11.218, 16.956], [4.138, 1.237, 18.897], [5.956, 2.746, 18.927], [5.971, 4.021, 16.956], [4.033, 11.205, 20.831], [4.138, 1.237, 22.764], [5.956, 2.746, 22.733], [5.822, 4.164, 20.83], [4.04, 5.744, 16.956], [4.016, 7.223, 19.03], [5.969, 8.537, 18.936], [5.859, 9.769, 16.956], [4.024, 5.726, 20.83], [4.016, 7.223, 22.631], [5.969, 8.537, 22.724], [6.0, 9.912, 20.83], [7.978, 11.186, 24.704], [7.866, 1.391, 26.77], [2.06, 2.683, 26.692], [1.989, 4.257, 24.704], [7.957, 11.228, 28.579], [7.866, 1.391, 30.387], [2.06, 2.683, 30.466], [2.121, 4.413, 28.579], [7.903, 5.703, 24.704], [7.989, 7.357, 26.652], [2.035, 8.545, 26.685], [2.148, 9.828, 24.704], [7.894, 5.646, 28.579], [7.989, 7.357, 30.505], [2.035, 8.545, 30.472], [1.999, 9.975, 28.579], [4.041, 11.218, 24.705], [4.138, 1.237, 26.646], [5.956, 2.746, 26.676], [5.971, 4.021, 24.704], [4.033, 11.205, 28.579], [4.138, 1.237, 30.512], [5.956, 2.746, 30.482], [5.822, 4.164, 28.579], [4.04, 5.744, 24.704], [4.016, 7.223, 26.778], [5.969, 8.537, 26.684], [5.859, 9.769, 24.704], [4.024, 5.726, 28.579], [4.016, 7.223, 30.379], [5.969, 8.537, 30.473], [6.0, 9.912, 28.579]]}, "superlattice_after_relaxing": {"cell_A": [[7.992, 0.0, 0.0], [0.0, 11.302, 0.0], [0.0, 0.0, 31.484]], "symbols": ["Ge", "Ge", "Ge", "Ge", "Ge", "Ge", "Ge", "Ge", "Ge", "Ge", "Ge", "Ge", "Ge", "Ge", "Ge", "Ge", "Ge", "Ge", "Ge", "Ge", "Ge", "Ge", "Ge", "Ge", "Ge", "Ge", "Ge", "Ge", "Ge", "Ge", "Ge", "Ge", "Ge", "Ge", "Ge", "Ge", "Ge", "Ge", "Ge", "Ge", "Ge", "Ge", "Ge", "Ge", "Ge", "Ge", "Ge", "Ge", "Ge", "Ge", "Ge", "Ge", "Ge", "Ge", "Ge", "Ge", "Ge", "Ge", "Ge", "Ge", "Ge", "Ge", "Ge", "Ge", "Hg", "S", "Hg", "S", "Zn", "S", "Hg", "S", "Hg", "S", "Zn", "S", "Hg", "S", "Zn", "S", "Zn", "S", "Zn", "S", "Zn", "S", "Zn", "S", "Hg", "S", "Zn", "S", "Zn", "S", "Zn", "S", "Hg", "S", "Hg", "S", "Zn", "S", "Hg", "S", "Hg", "S", "Zn", "S", "Hg", "S", "Zn", "S", "Zn", "S", "Zn", "S", "Zn", "S", "Zn", "S", "Hg", "S", "Zn", "S", "Zn", "S", "Zn", "S"], "positions_A": [[-0.025, 0.057, 1.018], [-0.008, 1.633, 2.92], [1.994, 3.045, 3.049], [1.989, 4.495, 1.107], [0.008, 0.221, 4.932], [0.008, 1.627, 6.937], [2.005, 3.034, 7.021], [2.0, 4.442, 5.039], [0.007, 0.212, 8.927], [0.011, 1.637, 10.905], [2.004, 3.051, 10.991], [2.006, 4.464, 8.996], [0.009, 0.226, 12.881], [0.014, 1.621, 14.852], [2.067, 2.918, 14.926], [2.018, 4.456, 13.002], [-0.065, 5.804, 1.055], [-0.014, 7.299, 2.996], [1.995, 8.703, 2.973], [2.0, 9.974, 0.89], [0.004, 5.855, 4.971], [0.005, 7.289, 6.951], [2.007, 8.698, 6.984], [2.002, 10.102, 4.978], [0.006, 5.869, 8.935], [0.006, 7.265, 10.931], [2.003, 8.682, 10.999], [2.006, 10.103, 8.994], [0.01, 5.864, 12.924], [0.002, 7.291, 14.885], [2.028, 8.643, 14.955], [2.017, 10.138, 12.99], [4.01, 0.062, 1.029], [4.005, 1.647, 2.925], [5.999, 3.07, 2.962], [5.997, 4.292, 0.839], [3.994, 0.226, 4.939], [3.999, 1.621, 6.957], [5.998, 3.033, 6.988], [5.997, 4.444, 4.987], [4.005, 0.214, 8.962], [4.004, 1.645, 10.948], [6.007, 3.05, 11.011], [6.003, 4.453, 8.99], [4.001, 0.26, 12.952], [3.994, 1.417, 15.095], [5.941, 2.899, 14.994], [5.992, 4.455, 13.048], [4.054, 5.787, 1.03], [4.008, 7.302, 2.967], [5.993, 8.716, 3.035], [5.982, 9.936, 0.943], [3.996, 5.854, 4.947], [4.004, 7.283, 6.935], [5.998, 8.7, 6.994], [5.995, 10.125, 5.012], [4.007, 5.867, 8.924], [4.007, 7.282, 10.907], [6.006, 8.685, 10.998], [6.003, 10.102, 8.998], [4.005, 5.866, 12.878], [4.011, 7.245, 14.859], [5.982, 8.649, 14.913], [5.989, 10.152, 12.972], [7.99, 11.347, 16.766], [7.85, 1.144, 19.122], [2.033, 2.409, 18.916], [1.999, 4.028, 16.92], [7.951, 10.984, 20.908], [7.862, 1.162, 22.704], [2.045, 2.486, 22.68], [2.117, 4.183, 20.777], [7.917, 5.663, 16.754], [7.993, 7.129, 18.937], [2.03, 8.296, 18.999], [2.115, 9.694, 17.033], [7.89, 5.423, 20.839], [7.985, 7.12, 22.79], [2.03, 8.308, 22.743], [1.998, 9.748, 20.87], [4.022, 11.137, 16.949], [4.135, 1.005, 18.986], [5.957, 2.487, 19.011], [5.988, 3.895, 17.1], [4.029, 10.971, 20.901], [4.122, 1.024, 22.809], [5.95, 2.52, 22.756], [5.815, 3.947, 20.87], [4.05, 5.716, 16.815], [4.011, 7.004, 19.083], [5.973, 8.292, 18.959], [5.898, 9.673, 16.991], [4.018, 5.508, 20.864], [4.007, 6.982, 22.686], [5.964, 8.297, 22.741], [5.992, 9.676, 20.856], [7.973, 10.968, 24.774], [7.856, 1.164, 26.853], [2.059, 2.441, 26.694], [1.974, 4.018, 24.708], [7.952, 10.997, 28.656], [7.879, 1.212, 30.472], [2.014, 2.805, 30.778], [2.135, 4.182, 28.547], [7.901, 5.484, 24.745], [7.984, 7.14, 26.703], [2.03, 8.323, 26.685], [2.138, 9.6, 24.717], [7.922, 5.382, 28.578], [7.987, 7.082, 30.595], [2.02, 8.427, 30.527], [1.993, 9.745, 28.563], [4.031, 10.984, 24.729], [4.135, 0.998, 26.67], [5.945, 2.51, 26.654], [5.964, 3.803, 24.715], [4.027, 10.978, 28.608], [4.091, 1.175, 30.454], [5.963, 2.674, 30.492], [5.821, 3.962, 28.509], [4.016, 5.512, 24.77], [4.013, 7.016, 26.839], [5.967, 8.318, 26.691], [5.855, 9.542, 24.717], [4.017, 5.497, 28.61], [4.004, 6.99, 30.493], [5.971, 8.413, 30.566], [5.994, 9.675, 28.592]]}, "run_times": ["r²SCAN+rVV10 relaxation of a strained layer in VASP, 2 runs (4 to 32 atoms): 121 to 3,035 s each on 16 vCPUs (AMD EPYC).", "r²SCAN and HSE06 levels of a strained layer in VASP, 2 runs (4 to 32 atoms): 413 to 1,287 s each on 16 vCPUs (AMD EPYC).", "r²SCAN levels of a strained layer, without and with spin–orbit coupling, in VASP, 2 runs (4 to 32 atoms): 45 to 397 s each on 16 vCPUs (AMD EPYC).", "r²SCAN relaxation of the superlattice in VASP, 3 runs (128 atoms): 2,994 to 4,853 s each on 60 vCPUs (Intel Xeon)."]}